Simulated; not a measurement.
{"formula": "ScZrInGa", "space_group": "P4mm", "property": "plasma frequency and Fermi velocity", "method": {"name": "r²SCAN", "program": "The DFT code and BoltzTraP2 26.3.1", "known_error": "In our tests on 28 metals, its plasma frequencies missed the measured ones by 13% in the median and were mostly too high, most of all in the magnets Fe and FeSn, at 1.7 and 2.6 times the measured."}, "notes": ["BoltzTraP2 interpolated the bands from 576 irreducible k-points. The sums over the Fermi surface are at 300 K, without spin–orbit coupling. The plasma frequency is Drude's, unscreened. All electrons are taken to have one mean free path λ, which isn't calculated. Correlations that make electrons heavier are left out.", "These are the figures of the magnetic order that is given, and can change much with that order.", "The remaining notes are on the crystal's structure and ground state.", "r²SCAN can give a metal moments that are too large, or that the real one lacks, and can choose the wrong order."], "caution": "The crystal's structure or ground state is in some doubt; see the notes after the results.", "values": {"plasma_frequency_eV": 4.03, "rms_fermi_velocity_1e5_m_per_s": 4.22, "resistivity_times_mean_free_path_1e-16_ohm_m2": 14.5, "lowest_plasma_frequency_eV": 2.86, "highest_plasma_frequency_eV": 4.5, "resistivity_times_mean_free_path_along_best_axis_1e-16_ohm_m2": 11.9, "resistivity_times_mean_free_path_along_worst_axis_1e-16_ohm_m2": 25.6, "spin_polarisation_of_current_percent": 2}, "structure": {"cell": {"a": 3.087, "c": 8.524}, "sites": [["Sc", "1a", 0, 0, 0], ["Zr", "1a", 0, 0, 0.4568], ["In", "1b", 0.5, 0.5, 0.7285], ["Ga", "1b", 0.5, 0.5, 0.2263]], "relaxed_in": "r²SCAN", "starting_structure": "a calculated one from the Alexandria database"}, "ground_state": {"method": "r²SCAN", "program": "dft", "energy_above_hull_meV_per_atom": 93, "magnetic_order": "ferromagnetic", "kind_of_order_is_decided_in_this_method": false}, "notes_on_the_results": {"notes": ["The plasma frequency is 4.50 eV in the ab plane and 2.86 along c, with a root mean square of 4.03.", "The resistivity times λ is 11.9 × 10⁻¹⁶ Ω m² in the ab plane and 25.6 along c, with a harmonic mean of 14.5.", "The mean plasma frequency is 2.87 eV for the majority spin and 2.83 eV for the minority spin, which add in squares. In these sums the two spins have 0.46 and 0.25 states per eV and atom, with root-mean-square velocities of 3.73 and 5.00 × 10⁵ m/s. With one relaxation time, the current's spin polarisation is 2%, in favour of the majority spin.", "The remaining notes are on the crystal's structure and ground state.", "The magnetic order is undecided, since the lowest states are too close to rank with confidence."]}, "run_times": {"this_property": ["r²SCAN single point with band energies, 5 runs (4 atoms, 3,200 k-points, spin-polarised): from 19 s (bands at 98 k-points) to 26 s (bands at 320 k-points) on 16 vCPUs (AMD EPYC), summing to 1.9 min.", "BoltzTraP2, band interpolation and Boltzmann transport, 3 runs (4 atoms, 6 bands): from 9 s (98 irreducible k-points) to 13 s (576 irreducible k-points) on 4 vCPUs (AMD EPYC), summing to 33 s.", "Together these used 32 vCPU-minutes."]}}